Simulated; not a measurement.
{"formula": "Ba2Ti3Nb4O18", "space_group": "P2_1/c", "property": "relaxed structure and formation energy", "method": {"name": "r²SCAN", "program": "dft", "known_error": "On oxides and halides in our tests, it missed measured formation enthalpies by 0.07 eV per atom and volumes by 1% on average. Its competing phases and elements may have used any of our builds. Put on one zero, their energies agreed within 0.13 meV per atom in nine of ten, but about one magnetic run in fifty ended in another state."}, "notes": ["A learned potential took the relaxation's first steps, and DFT finished it. No distortion of lower symmetry was looked for, except any that an order of spins or orbitals brings, so the crystal may be unstable against one.", "The hull is built from a list of measured and predicted phases of these elements, in the same method. Most of those were relaxed by a learned potential and then loosely by DFT, which in a few left the potential's cell as it was.", "In our tests the cohesive energies of 22 transition metals missed by 0.4 eV per atom on average, and a compound carries its elements' errors in proportion.", "A label such as Ti1 counts that element's sites, in the structure's order.", "The formation energy is relative to bcc Ba, ω-Ti (lower in r²SCAN than its usual form), bcc Nb and O₂ molecules.", "Our list of phases has no other structure of this formula, so none was compared.", "The relaxed crystal is itself among the listed phases, one from the Materials Project.", "In a wide-gap oxide of Ti, V, Nb, Ta, Mo or W, the gap in r²SCAN is typically 0 to 15% below the measured edge of absorption, by our tests."], "structure": {"cell": {"a": 10.033, "b": 9.963, "c": 7.403, "beta": 111.67}, "sites": [["Ba", "4e", 0.2025, 0.0862, 0.5633], ["Ti", "2a", 0, 0, 0], ["Ti", "4e", 0.3767, 0.0142, 0.0896], ["Nb", "4e", 0.1026, 0.7455, 0.3481], ["Nb", "4e", 0.486, 0.7262, 0.9899], ["O", "4e", 0.0174, 0.5894, 0.7447], ["O", "4e", 0.0695, 0.1615, 0.1459], ["O", "4e", 0.0972, 0.6658, 0.1215], ["O", "4e", 0.1921, 0.5687, 0.5212], ["O", "4e", 0.2981, 0.676, 0.9589], ["O", "4e", 0.3229, 0.171, 0.9575], ["O", "4e", 0.4062, 0.0909, 0.34], ["O", "4e", 0.4181, 0.585, 0.3861], ["O", "4e", 0.492, 0.6601, 0.7511]], "relaxed_in": "r²SCAN", "before_relaxation": {"source": "a calculated one from the Materials Project", "space_group": "P2_1/c", "cell": {"a": 10.171, "b": 10.075, "c": 7.513, "beta": 111.47}, "sites": [["Ba", "4e", 0.2047, 0.0872, 0.5664], ["Ti", "2a", 0, 0, 0], ["Ti", "4e", 0.3758, 0.0151, 0.0921], ["Nb", "4e", 0.1029, 0.7458, 0.3483], ["Nb", "4e", 0.4852, 0.7279, 0.9869], ["O", "4e", 0.017, 0.5894, 0.7443], ["O", "4e", 0.0693, 0.1613, 0.1431], ["O", "4e", 0.0986, 0.6647, 0.1237], ["O", "4e", 0.1918, 0.5671, 0.5222], ["O", "4e", 0.2977, 0.6751, 0.9579], ["O", "4e", 0.3213, 0.171, 0.9611], ["O", "4e", 0.4059, 0.093, 0.3398], ["O", "4e", 0.4185, 0.5835, 0.3873], ["O", "4e", 0.4915, 0.6598, 0.7497]]}}, "values": {"formation_energy_eV_per_atom": -3.192, "energy_above_hull_meV_per_atom": 0, "cohesive_energy_eV_per_atom": 6.71, "band_gap_eV": 3.22, "gap_is_direct": false, "least_direct_gap_eV": 3.31, "density_g_per_cm3": 5.21, "volume_Å3_per_atom": 12.74, "magnetic_order": "none", "dimensions_of_bonding": 3, "is_polar": false, "nearest_neighbours_Å": {"Ti–O": 1.82, "Nb–O": 1.84, "Ba–O": 2.82}, "neighbours": {"Ba": "12 O at 2.82 to 3.08 Å [BaO₁₂ anticuboctahedron]", "Ti1": "6 O (2 at 1.92, 2 at 1.97 and 2 at 2.00 Å) [TiO₆ octahedron, angles 84 to 96°]", "Ti2": "6 O at 1.82 to 2.18 Å [TiO₆ octahedron, uneven bonds, angles 76 to 102°]", "Nb1 and Nb2": "6 O at 1.84 to 2.23 Å [NbO₆ octahedron, uneven bonds, angles 76 to 104°]", "O1, O2 and O6": "1 Nb at 1.88 to 2.08 Å, 1 Ti at 1.82 to 1.97 Å (Nb–O–Ti 104 to 130°) and 2 Ba at 2.84 to 3.03 Å", "O3": "2 Nb at 1.84 and 2.23 Å (131° apart) and 2 Ba at 2.82 and 2.92 Å", "O4": "2 Ti at 1.92 and 2.00 Å and 1 Nb at 2.17 Å", "O5": "2 Nb at 1.88 and 1.99 Å (138° apart) and 1 Ba at 2.98 Å", "O7": "1 Nb at 1.89 Å, 1 Ti at 1.92 Å (Nb–O–Ti 141°) and 1 Ba at 3.07 Å", "O8": "2 Ti at 1.97 and 2.12 Å, 1 Nb at 2.05 Å and 1 Ba at 3.08 Å", "O9": "2 Nb at 1.91 and 2.22 Å, 1 Ti at 2.18 Å and 1 Ba at 2.95 Å"}, "shortest_distances_of_other_pairs_Å": {"Ti–Nb": 3.03, "Ti–Ti": 3.22, "Ba–Nb": 3.57, "Nb–Nb": 3.6, "Ba–Ti": 3.7}, "lowest_mixture_of_other_formulas": [{"formula": "BaNb2O6", "space_group": "P2_1/c", "share_of_atoms": 0.667, "formation_energy_eV_per_atom": -3.121, "structure_is_from": "the Materials Project"}, {"formula": "TiO2", "space_group": "I4_1/amd", "share_of_atoms": 0.333, "formation_energy_eV_per_atom": -3.326, "structure_is_from": "the Materials Project"}], "energy_above_that_mixture_meV_per_atom": -3}, "notes_on_the_results": {"notes": ["Through its 12 O, Ba shares faces with 1 Ba and 3 Nb, edges with 2 Ba, 3 Ti and 2 Nb, and corners with 4 Ti and 3 Nb. Through its 6 O, Ti1 shares edges with 2 Ba and 2 Nb, and corners with 4 Ba, 2 Ti (Ti–O–Ti 133°) and 2 Nb. Through its 6 O, Ti2 shares edges with 2 Ba, 1 Ti and 2 Nb, and corners with 2 Ba, 1 Ti (Ti–O–Ti 133°) and 3 Nb. Through its 6 O, Nb1 shares faces with 2 Ba, edges with 1 Ba and 1 Ti, and corners with 1 Ba, 2 Ti and 3 Nb (Nb–O–Nb 131 to 138°). Through its 6 O, Nb2 shares a face with 1 Ba, edges with 1 Ba and 2 Ti, and corners with 2 Ba, 2 Ti and 3 Nb (Nb–O–Nb 129 to 138°).", "The TiO₂ in the mixture lies 14 meV per atom below its usual form, which is in space group P4_2/mnm (COD 9001681).", "No moments survive from a start with parallel spins.", "The band gap is indirect, from Γ to the zone-boundary point k = (0.5, 0, 0). The least direct gap lies at the zone-boundary point k = (0.5, 0, 0). Here k is in the reciprocal axes of the conventional cell."]}, "run_times": {"relaxation_and_ground_state": ["The learned potential PET-MAD, first guess at the structure, which DFT may not use (54 atoms): 18 s on 4 vCPUs (AMD EPYC).", "r²SCAN single point, 2 runs (54 atoms): 50 s (20 k-points, spin-polarised) and 87 s (60 k-points) on 4 vCPUs.", "r²SCAN relaxation (54 atoms, 20 k-points, 6 steps): 71 s on 4 vCPUs (Intel Xeon 6975P-C).", "r²SCAN single point with band energies (54 atoms, 20 k-points, bands at 50 k-points): 44 s on 16 vCPUs (Intel Xeon).", "r²SCAN single point with band energies, 2 runs (54 atoms, 20 k-points): 54 s (bands at 9 k-points) and 1.7 min (bands at 29 k-points) on 4 vCPUs (Intel Xeon 6975P-C).", "Together these used 37 vCPU-minutes."]}}